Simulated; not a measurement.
{"formula": "WMoSe3S", "space_group": "P-6m2", "property": "Pockels effect", "method": {"name": "r²SCAN perturbation theory for χ⁽²⁾, the Raman tensors and the Born charges, and r²SCAN+rVV10 finite displacements for the vibrations at Γ, in a clamped cell at 0 K and at low optical frequency", "program": "The DFT code, with our own scripts for combining those by Veithen, Gonze and Ghosez's formula", "known_error": "In our tests on three crystals whose gaps in r²SCAN are under 1.5 eV, CdSe's r was 0.9 times the measured one, GaAs's 1.4 times, and CuCl's had the wrong sign."}, "notes": ["r is in Voigt's notation, with x along a and z along c. Symmetry gives the entries that aren't listed, and all change sign in the inverted crystal.", "Each largest value is over all polarisations of the light and directions of the field. The field's sense, which isn't given, is the one that makes r positive, and its parts' signs follow that.", "A field E changes the refractive index n by −n³rE/2.", "The values leave out spin–orbit coupling."], "caution": "The crystal's structure or ground state is in some doubt; see the notes after the results.", "values": {"largest_r_pm_per_V": 0.31, "largest_n3r_pm_per_V": 17.9, "largest_n3r_over_the_permittivity_along_the_field_pm_per_V": 1.19, "of_the_largest_r": {"light_polarised": "along a", "field": "at θ = 90° from z and φ = 90° from x", "electrons_part_pm_per_V": 0.33, "ions_part_pm_per_V": -0.03, "clamped_permittivity_along_the_field": 15.2, "vibrations_that_give_most": [{"frequency_cm-1": 290, "part_pm_per_V": -0.06, "kinetic_energy": "62% on Mo and 38% on Se"}, {"frequency_cm-1": 250, "part_pm_per_V": 0.02, "kinetic_energy": "54% on Se and 46% on W"}, {"frequency_cm-1": 340, "part_pm_per_V": 0.01, "kinetic_energy": "74% on S and 26% on W"}]}, "of_the_largest_n3r_over_the_permittivity": {"light_polarised": "along a", "field": "at θ = 57° from z and φ = 90° from x", "refractive_index": 3.869, "r_pm_per_V": 0.26, "electrons_part_pm_per_V": 0.28, "ions_part_pm_per_V": -0.02, "clamped_permittivity_along_the_field": 12.6, "vibrations_that_give_most": [{"frequency_cm-1": 290, "part_pm_per_V": -0.05, "kinetic_energy": "62% on Mo and 38% on Se"}, {"frequency_cm-1": 250, "part_pm_per_V": 0.02, "kinetic_energy": "54% on Se and 46% on W"}]}, "r_pm_per_V": {"r22": 0.31}, "electrons_parts_pm_per_V": {"r22": 0.33}, "ions_parts_pm_per_V": {"r22": -0.03}, "refractive_indices_for_light_polarised": {"across c": 3.869, "along c": 2.506}}, "structure": {"cell": {"a": 3.267, "c": 25.942}, "sites": [["W", "1a", 0, 0, 0], ["W", "1b", 0, 0, 0.5], ["Mo", "2h", "1/3", "2/3", 0.2458], ["Se", "2g", 0, 0, 0.1814], ["Se", "2g", 0, 0, 0.3102], ["Se", "2h", "1/3", "2/3", 0.4353], ["S", "2h", "1/3", "2/3", 0.059]], "relaxed_in": "r²SCAN+rVV10", "starting_structure": "a calculated one from the Alexandria database"}, "ground_state": {"method": "r²SCAN+rVV10", "program": "dft", "energy_above_hull_meV_per_atom": 11, "magnetic_order": "none"}, "notes_on_the_results": {"notes": ["The electrons' response keeps r²SCAN's own gap, which is about 1.1 eV on its k-mesh, though a mesh can miss the band edges. The cell is clamped, as above its acoustic resonances, so the part that a piezoelectric strain adds is left out.", "The product n³r is largest for about the same light and field as r.", "The remaining notes are on the crystal's structure and ground state.", "The crystal's relaxation began in space group P3m1 with 12 atoms in the primitive cell, and ended within 0.03 Å of the higher symmetry of space group P-6m2.", "At its size, the gap in r²SCAN+rVV10 is typically 20 to 40% too narrow, by our tests, and can be under half the real one."]}, "run_times": {"this_property": ["r²SCAN DFPT Raman tensors and χ⁽²⁾ with their ground state (12 atoms, 49 k-points, 512-point k-mesh for the density and further k-points of its own for the field's response): 14 min on 16 vCPUs (Intel Xeon).", "r²SCAN+rVV10 finite-difference Γ-point phonons with their ground state (12 atoms, 200 k-points): 3.8 min on 16 vCPUs (Intel Xeon).", "r²SCAN DFPT permittivity and Born charges with their ground state (12 atoms, 200 k-points, 392-point k-mesh for the density and further k-points of its own for the field's response): 47 s on 16 vCPUs (AMD EPYC).", "Together these used 5.0 vCPU-hours."]}}